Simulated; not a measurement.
{"series": "A free film of a compound in the phase tetragonal (P4₂/nmc) with (100) faces, 5 layers of cations thick, at its crystal's own lattice, bare", "what_changes": "the compound", "about": "These values are gathered from the members' own records, and the series may have further members that aren't given here. A pair of members is compared in the methods that have both. The methods disagree on it if two put it in opposite orders, each by more than any stated margin, and it's otherwise too close to tell if one is within that margin. Signs are counted likewise. A percentage is null where the mean size is within the margin. Agreement between methods doesn't show that they're right.", "quantities": [{"quantity": "the mean surface energy of its two faces, in J/m²", "methods_and_checks": ["Single points, in VASP unless another code is named, on r²SCAN+rVV10 structures that the learned potential PET-MAD searched, at 0 K with static nuclei. One-shot HSE06 is HSE06's energy and levels on r²SCAN+rVV10's orbitals, without self-consistency. r²SCAN+rVV10's bare surface energies, as means over Wulff shapes, against 17 measured on oxides, nearly all by calorimetry on powders: 28% off on average (our mark is 25%), and 7 are too large in size; the changes between them are 79% off (mark 50%), and 37 of 49 go the right way. This missed our marks. The measurements disagree too: monoclinic ZrO2 has 3.45 J/m² by its heat of solution (Radha et al., 2009), and 1.93 by that of adsorbing water (Drazin and Castro, 2015). r²SCAN+rVV10's shifts of the outer atoms, against 18 from diffraction on TiO2, Al2O3, MgO and ZnO: 64% off on average (our mark is 40%), and 12 are too large in size; 16 of 18 have the right sign. This missed our marks. A search with twice the effort, from another seed, found a lower form, by over 0.02 J/m², in 0 of 40 bare films that keep their phase. The largest gain was 0.00 J/m², or 0% of their mean surface energy. The records give the forms so found, but a film with no such start may have missed as much."], "members": [{"member": "HfO2", "note": "A film that we count as having left this phase is 0.14 J/m² lower in r²SCAN+rVV10. Any faces with which it leaves its phase are passed over, so its faces needn't be those that it has at other thicknesses.", "r²SCAN+rVV10": 1.981, "r²SCAN": 1.73, "PBEsol": 1.607, "LDA": 1.839, "one-shot HSE06": 1.607, "HSE06": 1.603}, {"member": "ZrO2", "note": "A film that we count as having left this phase is 0.12 J/m² lower in r²SCAN+rVV10. Any faces with which it leaves its phase are passed over, so its faces needn't be those that it has at other thicknesses.", "r²SCAN+rVV10": 1.849, "r²SCAN": 1.619, "PBEsol": 1.514, "LDA": 1.741, "one-shot HSE06": 1.527, "HSE06": 1.524}, {"member": "Hf0.5Zr0.5O2", "note": "A film that we count as having left this phase is 0.14 J/m² lower in r²SCAN+rVV10. Any faces with which it leaves its phase are passed over, so its faces needn't be those that it has at other thicknesses.", "r²SCAN+rVV10": 1.897, "r²SCAN": 1.657, "PBEsol": 1.548, "LDA": 1.776, "one-shot HSE06": 1.554, "HSE06": 1.55}], "agreement": {"margin": 0.02, "all methods": {"on_each_member's_sign": {"agree": 3, "disagree": 0}, "on_each_pair's_order": {"agree": 3, "disagree": 0}}, "r²SCAN against r²SCAN+rVV10": {"on_each_member's_sign": {"agree": 3, "disagree": 0}, "on_each_pair's_order": {"agree": 3, "disagree": 0}, "mean_difference": -0.24, "mean_absolute_difference_as_percent_of_the_mean_size": 12.6, "mean_absolute_difference_in_changes_between_members_as_percent_of_their_mean_size": 15.9}, "PBEsol against r²SCAN+rVV10": {"on_each_member's_sign": {"agree": 3, "disagree": 0}, "on_each_pair's_order": {"agree": 3, "disagree": 0}, "mean_difference": -0.353, "mean_absolute_difference_as_percent_of_the_mean_size": 18.5, "mean_absolute_difference_in_changes_between_members_as_percent_of_their_mean_size": 29.5}, "LDA against r²SCAN+rVV10": {"on_each_member's_sign": {"agree": 3, "disagree": 0}, "on_each_pair's_order": {"agree": 3, "disagree": 0}, "mean_difference": -0.124, "mean_absolute_difference_as_percent_of_the_mean_size": 6.5, "mean_absolute_difference_in_changes_between_members_as_percent_of_their_mean_size": 25.8}, "one-shot HSE06 against r²SCAN+rVV10": {"on_each_member's_sign": {"agree": 3, "disagree": 0}, "on_each_pair's_order": {"agree": 3, "disagree": 0}, "mean_difference": -0.346, "mean_absolute_difference_as_percent_of_the_mean_size": 18.1, "mean_absolute_difference_in_changes_between_members_as_percent_of_their_mean_size": 39.4}, "HSE06 against r²SCAN+rVV10": {"on_each_member's_sign": {"agree": 3, "disagree": 0}, "on_each_pair's_order": {"agree": 3, "disagree": 0}, "mean_difference": -0.35, "mean_absolute_difference_as_percent_of_the_mean_size": 18.3, "mean_absolute_difference_in_changes_between_members_as_percent_of_their_mean_size": 40.2}}}, {"quantity": "the film's energy over the compound's usual crystal, in meV per cation", "methods_and_checks": ["Single points, in VASP unless another code is named, on r²SCAN+rVV10 structures that the learned potential PET-MAD searched, at 0 K with static nuclei. One-shot HSE06 is HSE06's energy and levels on r²SCAN+rVV10's orbitals, without self-consistency. r²SCAN+rVV10's bare surface energies, as means over Wulff shapes, against 17 measured on oxides, nearly all by calorimetry on powders: 28% off on average (our mark is 25%), and 7 are too large in size; the changes between them are 79% off (mark 50%), and 37 of 49 go the right way. This missed our marks. The measurements disagree too: monoclinic ZrO2 has 3.45 J/m² by its heat of solution (Radha et al., 2009), and 1.93 by that of adsorbing water (Drazin and Castro, 2015). r²SCAN+rVV10's shifts of the outer atoms, against 18 from diffraction on TiO2, Al2O3, MgO and ZnO: 64% off on average (our mark is 40%), and 12 are too large in size; 16 of 18 have the right sign. This missed our marks. A search with twice the effort, from another seed, found a lower form, by over 0.02 J/m², in 0 of 40 bare films that keep their phase. The largest gain was 0.00 J/m², or 0% of their mean surface energy. The records give the forms so found, but a film with no such start may have missed as much."], "members": [{"member": "HfO2", "note": "A film that we count as having left this phase is 0.14 J/m² lower in r²SCAN+rVV10. Any faces with which it leaves its phase are passed over, so its faces needn't be those that it has at other thicknesses.", "r²SCAN+rVV10": 1036.9, "r²SCAN": 941.8, "PBEsol": 872.5, "LDA": 958.6, "one-shot HSE06": 893.3, "HSE06": 890.5}, {"member": "ZrO2", "note": "A film that we count as having left this phase is 0.12 J/m² lower in r²SCAN+rVV10. Any faces with which it leaves its phase are passed over, so its faces needn't be those that it has at other thicknesses.", "r²SCAN+rVV10": 924.5, "r²SCAN": 835.7, "PBEsol": 785.8, "LDA": 867.7, "one-shot HSE06": 809.9, "HSE06": 807.3}, {"member": "Hf0.5Zr0.5O2", "note": "A film that we count as having left this phase is 0.14 J/m² lower in r²SCAN+rVV10. Any faces with which it leaves its phase are passed over, so its faces needn't be those that it has at other thicknesses.", "r²SCAN+rVV10": 972.9, "r²SCAN": 880.9, "PBEsol": 823.3, "LDA": 907.0, "one-shot HSE06": 845.3, "HSE06": 842.2}], "agreement": {"margin": 3.0, "all methods": {"on_each_member's_sign": {"agree": 3, "disagree": 0}, "on_each_pair's_order": {"agree": 3, "disagree": 0}}, "r²SCAN against r²SCAN+rVV10": {"on_each_member's_sign": {"agree": 3, "disagree": 0}, "on_each_pair's_order": {"agree": 3, "disagree": 0}, "mean_difference": -92.0, "mean_absolute_difference_as_percent_of_the_mean_size": 9.4, "mean_absolute_difference_in_changes_between_members_as_percent_of_their_mean_size": 5.6}, "PBEsol against r²SCAN+rVV10": {"on_each_member's_sign": {"agree": 3, "disagree": 0}, "on_each_pair's_order": {"agree": 3, "disagree": 0}, "mean_difference": -151.0, "mean_absolute_difference_as_percent_of_the_mean_size": 15.4, "mean_absolute_difference_in_changes_between_members_as_percent_of_their_mean_size": 22.9}, "LDA against r²SCAN+rVV10": {"on_each_member's_sign": {"agree": 3, "disagree": 0}, "on_each_pair's_order": {"agree": 3, "disagree": 0}, "mean_difference": -67.0, "mean_absolute_difference_as_percent_of_the_mean_size": 6.9, "mean_absolute_difference_in_changes_between_members_as_percent_of_their_mean_size": 19.1}, "one-shot HSE06 against r²SCAN+rVV10": {"on_each_member's_sign": {"agree": 3, "disagree": 0}, "on_each_pair's_order": {"agree": 3, "disagree": 0}, "mean_difference": -129.0, "mean_absolute_difference_as_percent_of_the_mean_size": 13.1, "mean_absolute_difference_in_changes_between_members_as_percent_of_their_mean_size": 25.8}, "HSE06 against r²SCAN+rVV10": {"on_each_member's_sign": {"agree": 3, "disagree": 0}, "on_each_pair's_order": {"agree": 3, "disagree": 0}, "mean_difference": -131.0, "mean_absolute_difference_as_percent_of_the_mean_size": 13.4, "mean_absolute_difference_in_changes_between_members_as_percent_of_their_mean_size": 26.0}}}, {"quantity": "the film's gap, in eV", "methods_and_checks": ["Single points, in VASP unless another code is named, on r²SCAN+rVV10 structures that the learned potential PET-MAD searched, at 0 K with static nuclei. One-shot HSE06 is HSE06's energy and levels on r²SCAN+rVV10's orbitals, without self-consistency. The crystals' ionisation energies in HSE06, one-shot or self-consistent, against 9 from photoemission on oxides and GaN: 7% off on average (our mark is 10%), and 3 are too large in size; the changes between them are 71% off (mark 50%), and 24 of 27 go the right way. This missed our marks. A search with twice the effort, from another seed, found a lower form, by over 0.02 J/m², in 0 of 40 bare films that keep their phase. The largest gain was 0.00 J/m², or 0% of their mean surface energy. The records give the forms so found, but a film with no such start may have missed as much. One-shot gaps are wider than self-consistent ones by 10% in TiO2, 32% in CeO2, and within 5% of them in our other compounds that had both."], "members": [{"member": "HfO2", "note": "A film that we count as having left this phase is 0.14 J/m² lower in r²SCAN+rVV10. Any faces with which it leaves its phase are passed over, so its faces needn't be those that it has at other thicknesses.", "r²SCAN+rVV10": 3.7, "one-shot HSE06": 4.79, "HSE06": 4.63}, {"member": "ZrO2", "note": "A film that we count as having left this phase is 0.12 J/m² lower in r²SCAN+rVV10. Any faces with which it leaves its phase are passed over, so its faces needn't be those that it has at other thicknesses.", "r²SCAN+rVV10": 3.59, "one-shot HSE06": 4.74, "HSE06": 4.61}, {"member": "Hf0.5Zr0.5O2", "note": "A film that we count as having left this phase is 0.14 J/m² lower in r²SCAN+rVV10. Any faces with which it leaves its phase are passed over, so its faces needn't be those that it has at other thicknesses.", "r²SCAN+rVV10": 3.58, "one-shot HSE06": 4.75, "HSE06": 4.62}], "agreement": {"margin": 0.05, "all methods": {"on_each_member's_sign": {"agree": 3, "disagree": 0}, "on_each_pair's_order": {"agree": 0, "disagree": 0, "too_close_to_tell": 3}}, "one-shot HSE06 against r²SCAN+rVV10": {"on_each_member's_sign": {"agree": 3, "disagree": 0}, "on_each_pair's_order": {"agree": 0, "disagree": 0, "too_close_to_tell": 3}, "mean_difference": 1.14, "mean_absolute_difference_as_percent_of_the_mean_size": 31.4, "mean_absolute_difference_in_changes_between_members_as_percent_of_their_mean_size": 66.7}, "HSE06 against r²SCAN+rVV10": {"on_each_member's_sign": {"agree": 3, "disagree": 0}, "on_each_pair's_order": {"agree": 0, "disagree": 0, "too_close_to_tell": 3}, "mean_difference": 0.997, "mean_absolute_difference_as_percent_of_the_mean_size": 27.5, "mean_absolute_difference_in_changes_between_members_as_percent_of_their_mean_size": 91.7}}}, {"quantity": "the crystal's ionisation energy through the film's faces, as their mean, in eV", "methods_and_checks": ["Single points, in VASP unless another code is named, on r²SCAN+rVV10 structures that the learned potential PET-MAD searched, at 0 K with static nuclei. One-shot HSE06 is HSE06's energy and levels on r²SCAN+rVV10's orbitals, without self-consistency. The crystals' ionisation energies in HSE06, one-shot or self-consistent, against 9 from photoemission on oxides and GaN: 7% off on average (our mark is 10%), and 3 are too large in size; the changes between them are 71% off (mark 50%), and 24 of 27 go the right way. This missed our marks. A search with twice the effort, from another seed, found a lower form, by over 0.02 J/m², in 0 of 40 bare films that keep their phase. The largest gain was 0.00 J/m², or 0% of their mean surface energy. The records give the forms so found, but a film with no such start may have missed as much. One-shot gaps are wider than self-consistent ones by 10% in TiO2, 32% in CeO2, and within 5% of them in our other compounds that had both."], "members": [{"member": "HfO2", "note": "A film that we count as having left this phase is 0.14 J/m² lower in r²SCAN+rVV10. Any faces with which it leaves its phase are passed over, so its faces needn't be those that it has at other thicknesses.", "r²SCAN+rVV10": 6.19, "one-shot HSE06": 6.9, "HSE06": 6.84}, {"member": "ZrO2", "note": "A film that we count as having left this phase is 0.12 J/m² lower in r²SCAN+rVV10. Any faces with which it leaves its phase are passed over, so its faces needn't be those that it has at other thicknesses.", "r²SCAN+rVV10": 6.06, "one-shot HSE06": 6.78, "HSE06": 6.71}, {"member": "Hf0.5Zr0.5O2", "note": "A film that we count as having left this phase is 0.14 J/m² lower in r²SCAN+rVV10. Any faces with which it leaves its phase are passed over, so its faces needn't be those that it has at other thicknesses.", "r²SCAN+rVV10": 6.21, "one-shot HSE06": 6.91, "HSE06": 6.84}], "agreement": {"margin": 0.05, "all methods": {"on_each_member's_sign": {"agree": 3, "disagree": 0}, "on_each_pair's_order": {"agree": 2, "disagree": 0, "too_close_to_tell": 1}}, "one-shot HSE06 against r²SCAN+rVV10": {"on_each_member's_sign": {"agree": 3, "disagree": 0}, "on_each_pair's_order": {"agree": 2, "disagree": 0, "too_close_to_tell": 1}, "mean_difference": 0.71, "mean_absolute_difference_as_percent_of_the_mean_size": 11.5, "mean_absolute_difference_in_changes_between_members_as_percent_of_their_mean_size": 13.3}, "HSE06 against r²SCAN+rVV10": {"on_each_member's_sign": {"agree": 3, "disagree": 0}, "on_each_pair's_order": {"agree": 2, "disagree": 0, "too_close_to_tell": 1}, "mean_difference": 0.643, "mean_absolute_difference_as_percent_of_the_mean_size": 10.5, "mean_absolute_difference_in_changes_between_members_as_percent_of_their_mean_size": 13.3}}}, {"quantity": "the mean surface stress, in N/m", "methods_and_checks": ["Single points, in VASP unless another code is named, on r²SCAN+rVV10 structures that the learned potential PET-MAD searched, at 0 K with static nuclei. One-shot HSE06 is HSE06's energy and levels on r²SCAN+rVV10's orbitals, without self-consistency. It hasn't been checked against measurements. A search with twice the effort, from another seed, found a lower form, by over 0.02 J/m², in 0 of 40 bare films that keep their phase. The largest gain was 0.00 J/m², or 0% of their mean surface energy. The records give the forms so found, but a film with no such start may have missed as much."], "members": [{"member": "HfO2", "note": "A film that we count as having left this phase is 0.14 J/m² lower in r²SCAN+rVV10. Any faces with which it leaves its phase are passed over, so its faces needn't be those that it has at other thicknesses.", "r²SCAN+rVV10": 3.68}, {"member": "ZrO2", "note": "A film that we count as having left this phase is 0.12 J/m² lower in r²SCAN+rVV10. Any faces with which it leaves its phase are passed over, so its faces needn't be those that it has at other thicknesses.", "r²SCAN+rVV10": 3.14}, {"member": "Hf0.5Zr0.5O2", "note": "A film that we count as having left this phase is 0.14 J/m² lower in r²SCAN+rVV10. Any faces with which it leaves its phase are passed over, so its faces needn't be those that it has at other thicknesses.", "r²SCAN+rVV10": 3.48}]}]}